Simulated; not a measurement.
{"formula": "TiV2Fe", "space_group": "Immm", "property": "relaxed structure and formation energy", "method": {"name": "r²SCAN", "program": "dft", "known_error": "On alloys and other crystals with few anions or none in our tests, it missed measured formation enthalpies by 0.05 eV per atom and volumes by 1.5% on average. Its competing phases and elements may have used any of our builds. Put on one zero, their energies agreed within 0.13 meV per atom in nine of ten, but about one magnetic run in fifty ended in another state."}, "notes": ["A learned potential took the relaxation's first steps, and DFT finished it. No distortion of lower symmetry was looked for, except any that an order of spins or orbitals brings, so the crystal may be unstable against one.", "The hull is built from a list of measured and predicted phases of these elements, in the same method. Most of those were relaxed by a learned potential and then loosely by DFT, which in a few left the potential's cell as it was.", "In our tests the cohesive energies of 22 transition metals missed by 0.4 eV per atom on average, and a compound carries its elements' errors in proportion.", "The states at the Fermi level are averaged over about 0.1 eV.", "The formation energy is relative to ω-Ti (lower in r²SCAN than its usual form), bcc V and ferromagnetic bcc Fe.", "Our list of phases has no other structure of this formula, so none was compared.", "r²SCAN puts the magnetic metals Cr, Fe and Co too low in energy beside many of their compounds, so one that has been made can seem unstable, most of all where that element is among its competing phases. In our tests, the formation energies of CoSb, Co₂P, Zr₂Co, HfCo₂, FeGe, FeSi and Cr₃Si lay about 0.1 to 0.2 eV per atom above measured ones, but those of Pt's alloys with Cr or Fe (CrPt₃, FePt, FePt₃ and Fe₃Pt) lay about as far below."], "structure": {"cell": {"a": 2.936, "b": 4.044, "c": 8.753}, "sites": [["Ti", "2a", 0, 0, 0], ["V", "4j", 0.5, 0, 0.2616], ["Fe", "2c", 0.5, 0.5, 0]], "relaxed_in": "r²SCAN", "before_relaxation": {"source": "a calculated one from the Alexandria database", "space_group": "Immm", "cell": {"a": 2.949, "b": 4.069, "c": 8.777}, "sites": [["Ti", "2a", 0, 0, 0], ["V", "4j", 0.5, 0, 0.2609], ["Fe", "2c", 0.5, 0.5, 0]]}}, "values": {"formation_energy_eV_per_atom": -0.086, "energy_above_hull_meV_per_atom": 30, "cohesive_energy_eV_per_atom": 4.76, "band_gap_eV": 0.0, "states_at_fermi_level_per_eV_per_atom": 0.54, "unenhanced_sommerfeld_coefficient_mJ_per_K2_per_mol_of_atoms": 1.28, "density_g_per_cm3": 6.57, "volume_Å3_per_atom": 12.99, "magnetic_order": "none", "dimensions_of_bonding": 3, "is_polar": false, "nearest_neighbours_Å": {"Ti–Fe": 2.5, "V–V": 2.51}, "neighbours": {"Ti": "4 Fe at 2.50 Å, 8 V (4 at 2.72 and 4 at 2.91 Å) and 2 Ti at 2.94 Å", "V": "6 V (4 at 2.51 and 2 at 2.94 Å), 4 Fe (2 at 2.55 and 2 at 3.05 Å) and 4 Ti (2 at 2.72 and 2 at 2.91 Å)", "Fe": "4 Ti at 2.50 Å, 8 V (4 at 2.55 and 4 at 3.05 Å) and 2 Fe at 2.94 Å"}, "lowest_mixture_of_other_formulas": [{"formula": "V17Fe", "space_group": "Cmmm", "share_of_atoms": 0.474, "formation_energy_eV_per_atom": -0.027, "structure_is_from": "our own calculations"}, {"formula": "TiFe", "space_group": "Pm-3m", "share_of_atoms": 0.447, "formation_energy_eV_per_atom": -0.228, "structure_is_from": "the Materials Project"}, {"formula": "TiV2", "space_group": "I4/mmm", "share_of_atoms": 0.079, "formation_energy_eV_per_atom": -0.016, "structure_is_from": "Alexandria"}], "energy_above_that_mixture_meV_per_atom": 30}, "notes_on_the_results": {"notes": ["The relaxed crystal is itself among the listed phases, one from Alexandria.", "No lower state came from starting with parallel or opposed spins."]}, "run_times": {"relaxation_and_ground_state": ["The learned potential PET-OMat, first guess at the structure, which DFT may not use (4 atoms): 8 s on 4 vCPUs (AMD EPYC).", "r²SCAN single point, 15 runs: from 8 s (4 atoms, 960 k-points, light settings) to 46 s (8 atoms, 480 k-points, spin-polarised, light settings) on 4 vCPUs (AMD EPYC), summing to 5.5 min.", "r²SCAN single point, 15 runs (spin-polarised): from 10 s (8 atoms, 480 k-points, light settings) to 2.0 min (16 atoms, 1,152 k-points) on 16 vCPUs (AMD EPYC), summing to 7.0 min.", "r²SCAN relaxation, 3 runs (4 atoms): from 14 s (960 k-points, 7 steps) to 33 s (576 k-points, spin-polarised, 11 steps) on 4 vCPUs (AMD EPYC), summing to 78 s.", "r²SCAN relaxation, 7 runs: from 13 s (4 atoms, 4,320 k-points, 6 steps) to 3.8 min (16 atoms, 1,152 k-points, spin-polarised, 5 steps) on 16 vCPUs (AMD EPYC), summing to 6.3 min.", "r²SCAN single point, 3 runs (4 atoms, spin-polarised, light settings): from 71 s to 80 s (both of those: 960 k-points) on 4 vCPUs (AMD EPYC), summing to 3.7 min.", "r²SCAN single point with band energies (4 atoms, 960 k-points, bands at 598 k-points): 17 s on 4 vCPUs (AMD EPYC).", "Together these used 4.3 vCPU-hours."]}}